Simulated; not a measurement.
{"formula": "Pb2NiWO6", "space_group": "Fm-3m", "property": "phonon spectrum", "method": {"name": "harmonic phonons by finite displacements in r²SCAN+U", "program": "Our DFT code for the forces and phonopy 4.13 for the interpolation, with our own scripts for the force constants and sums", "known_error": "In our tests of r²SCAN, 11 of 136 crystals with a measured structure had an imaginary mode, and in 7 crystals whose lowest mode was at 20i to 73i cm⁻¹, VASP's lay within 9 cm⁻¹ of it."}, "notes": ["The force constants are from frozen waves at 4 distinct wavevectors, on a superlattice that is at least 11 Å across.", "Its magnetic state has less symmetry than its space group, as has any distortion that comes with it, which can split modes, and where it makes two kinds of one named point, the softer is listed.", "The LO–TO splitting is from Born charges and ε∞ found by perturbation theory in our DFT code with PBEsol+U, on the crystal as relaxed in PBEsol+U, with a U of 6.2 eV on Ni and 6.2 eV on W, so the longitudinal modes and the highest frequency are less sure than the rest.", "The zone's boundary is listed only where a wave doubles the cell.", "The dispersion's lines are in the reciprocal axes of the conventional cell, and run from Γ up to the wave that doubles the primitive cell. A point with * is interpolated, which is least sure for the lowest branches, and can make a real mode imaginary. At ζ = 0 the longitudinal modes have their shift for that direction. The moments make some equivalent directions unlike. Each line is only one of those, and its indices don't say which.", "A negative frequency is an imaginary one.", "The vibrations are calculated without spin–orbit coupling, which can shift them with such heavy atoms.", "The remaining notes are on the crystal's structure and ground state.", "In our tests on oxides of divalent Mn or Ni, the gap in r²SCAN with a U was mostly too narrow, by up to 1.8 eV.", "With spin–orbit coupling a gap in r²SCAN+U is usually too narrow, so it needn't be nearer the real one than the gap without.", "r²SCAN+U can choose the wrong magnetic order, or give one to a crystal that really has none."], "caution": "Some of these results are doubtful; see the notes after them.", "values": {"has_imaginary_modes": true, "most_imaginary_frequency_cm-1": -130, "most_imaginary_at": "Γ", "highest_frequency_cm-1": 849, "optical_frequencies_at_gamma_cm-1": [-130, -130, -130, -56, -55, -55, 44, 44, 44, 225, 225, 225, 242, 243, 243, 261, 262, 262, 383, 383, 383, 601, 601, 601, 610, 610, 849], "frequencies_at_zone_boundary_cm-1": {"X": [-115, -46, -46, -22, -22, 30, 104, 104, 110, 134, 187, 187, 197, 197, 217, 254, 255, 255, 312, 312, 356, 356, 418, 441, 585, 585, 607, 614, 734, 827], "L": [-41, -41, -15, -3, -1, 81, 85, 85, 96, 96, 104, 160, 160, 229, 238, 238, 243, 243, 286, 286, 375, 375, 405, 433, 555, 555, 643, 643, 743, 833]}, "dispersion_cm-1": {"(ζ, 0, 0)": {"ζ = 0": [-130, -130, -130, -56, -55, 0, 0, 0, 44, 44, 44, 107, 225, 225, 225, 242, 243, 251, 261, 262, 383, 383, 383, 399, 601, 601, 610, 610, 693, 849], "ζ = 1/2*": [-125, -40, -40, -25, -25, 39, 69, 69, 81, 81, 87, 134, 220, 224, 224, 239, 246, 247, 276, 277, 376, 376, 409, 412, 595, 595, 599, 613, 723, 841], "ζ = 1": [-115, -46, -46, -22, -22, 30, 104, 104, 110, 134, 187, 187, 197, 197, 217, 254, 255, 255, 312, 312, 356, 356, 418, 441, 585, 585, 607, 614, 734, 827]}, "(ζ, ζ, 0)": {"ζ = 0": [-130, -130, -130, -56, -55, 0, 0, 0, 44, 44, 44, 107, 225, 225, 225, 242, 243, 251, 261, 262, 383, 383, 383, 399, 601, 601, 610, 610, 693, 849], "ζ = 1/2*": [-42, -37, -2, 16, 28, 67, 80, 80, 93, 103, 105, 146, 193, 216, 233, 238, 241, 271, 282, 295, 359, 376, 417, 422, 554, 596, 602, 642, 738, 834], "ζ = 1": [-115, -46, -46, -22, -22, 30, 104, 104, 110, 134, 187, 187, 197, 197, 217, 254, 255, 255, 312, 312, 356, 356, 418, 441, 585, 585, 607, 614, 734, 827]}, "(ζ, ζ, ζ)": {"ζ = 0": [-130, -130, -130, -56, -55, 0, 0, 0, 44, 44, 44, 107, 225, 225, 225, 242, 243, 251, 261, 262, 383, 383, 383, 399, 601, 601, 610, 610, 693, 849], "ζ = 1/4*": [-83, -71, -71, -39, -39, 27, 39, 39, 54, 54, 78, 120, 204, 239, 239, 241, 241, 243, 268, 268, 380, 380, 394, 417, 573, 573, 632, 632, 715, 844], "ζ = 1/2": [-41, -41, -15, -3, -1, 81, 85, 85, 96, 96, 104, 160, 160, 229, 238, 238, 243, 243, 286, 286, 375, 375, 405, 433, 555, 555, 643, 643, 743, 833]}}, "density_of_states": {"bin_width_cm-1": 50, "percent_of_modes": [7, 9, 9, 4, 13, 9, 3, 6, 6, 0, 0, 7, 7, 0, 3, 0, 3], "percent_imaginary": 13.4}, "mean_frequency_cm-1": null, "zero_point_energy_meV_per_atom": null, "vibrational_entropy_J_per_K_mol_atoms": null, "isochoric_heat_capacity_J_per_K_mol_atoms": null}, "structure": {"cell": {"a": 7.954}, "sites": [["Pb", "8c", 0.25, 0.25, 0.25], ["Ni", "4a", 0, 0, 0], ["W", "4b", 0.5, 0.5, 0.5], ["O", "24e", 0.2587, 0, 0]], "relaxed_in": "r²SCAN+U (U = 2.4 eV on Ni and 3 eV on W)", "starting_structure": "a calculated one from the Materials Cloud three-dimensional crystals database, as copied in the data set Massive Atomic Diversity"}, "ground_state": {"method": "r²SCAN+U", "program": "our DFT code", "energy_above_hull_meV_per_atom": 39, "magnetic_order": "antiferromagnetic"}, "notes_on_the_results": {"notes": ["There are imaginary modes at 4 of the 4 wavevectors that were calculated. The lowest calculated mode is 130i cm⁻¹ at Γ. It has 100% of its kinetic energy on O. O moves furthest. So the crystal would distort at 0 K, unless zero-point motion prevents it. Heat can make such a structure stable, which harmonic phonons can't show.", "The optical frequencies at Γ are without the shift of the longitudinal modes, which takes none above the highest.", "The sums over the modes don't count as values, since they need every mode to be real. With every imaginary mode, which is 13.4% of all, taken as a real one of the same size, the sums over the zone give a mean frequency of 279 cm⁻¹, a zero-point energy of 51.9 meV per atom, and at 298 K an entropy of 31.4 and a heat capacity of 20.5 J/(K·mol of atoms). The lowest gap in the spectrum runs from 441 to 553 cm⁻¹.", "The forces are those of its calculated antiferromagnetic order at 0 K."]}, "run_times": {"this_property": ["Our DFT code, r²SCAN+U single point (20 atoms, 64 k-points, spin-polarised): 27 s on 4 vCPUs (AMD EPYC).", "Our DFT code, r²SCAN+U single point, 34 runs (spin-polarised): from 20 s (20 atoms, 64 k-points) to 58 s (40 atoms, 32 k-points) on 16 vCPUs (AMD EPYC), summing to 21 min.", "Our DFT code, PBEsol+U single point, 2 runs (20 atoms, spin-polarised): 14 s (32 k-points) and 18 s (196 k-points) on 4 vCPUs (AMD EPYC).", "Our DFT code, PBEsol+U relaxation (20 atoms, 32 k-points, spin-polarised, 5 steps): 21 s on 4 vCPUs (AMD EPYC).", "Our DFT code, PBEsol+U single point with band energies, 2 runs (20 atoms, 196 k-points, spin-polarised): 14 s (bands at 47 k-points) and 17 s (bands at 35 k-points) on 16 vCPUs (AMD EPYC).", "Our DFT code, PBEsol+U DFPT permittivity and Born charges with their ground state (20 atoms, 64 k-points, further k-points of its own for the field's response, spin-polarised): 61 s on 16 vCPUs (AMD EPYC).", "phonopy, phonon spectrum and thermal properties from given force constants (10 atoms): 6 s on 4 vCPUs (AMD EPYC).", "phonopy, phonon density of states from given force constants (10 atoms): 3 s on 4 vCPUs (AMD EPYC).", "phonopy, phonon dispersion from given force constants (10 atoms): 3 s on 4 vCPUs (AMD EPYC).", "Together these used 6.2 vCPU-hours."]}}